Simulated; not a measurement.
{"formula": "Mo3Mn3B4", "space_group": "Amm2", "property": "orbital make-up of the electronic states", "method": {"name": "r²SCAN, with Löwdin's projections of the states", "program": "our DFT code", "known_error": "In our tests on 61 crystals, our DFT code and VASP agreed within 0.05 eV on a centre and 1 point on a share nine times in ten, but another choice of orbitals often changes a share by 10 to 60% of itself, and typically moves a centre by 0.1 eV, or by 0.3 for an early metal's d and 0.7 for a metal's p."}, "notes": ["Our DFT code projects the states on free atoms' orbitals, made orthogonal by Löwdin's method, and our own script averages over energy, so counts and shares are approximate.", "A shell's centre is the mean energy of the middle 80% of its filled states, over all its element's atoms, and its marks are the means around their 10% and 90% points. Its count includes its share of the bonds, so a formally empty shell has one too.", "Energies are from the Fermi level, and states are counted down to −12 eV, or −17 for Mo 4d and B 2p. A shell may have gaps between its marks, so its centre is a mean and needn't be a level. Weight in a distant band can pull a mark far out, and the centre too.", "Densities of states are of both spins, and are converged to about 5%, except beside narrow peaks and in dips. Those at the Fermi level are averaged over about 0.1 eV, so beside a steep edge they take in its tail.", "The rest of the states lies in shells that aren't named, such as most elements' outer s, or in no orbital, as between the atoms. Most metals' empty p shells aren't projected on, so their neighbours' counts and shares take in part of that weight.", "The remaining notes are on the crystal's structure and ground state.", "r²SCAN can give a metal moments that are too large, or that the real one lacks, and can choose the wrong order."], "caution": "The crystal's structure or ground state is in some doubt; see the notes after the results.", "values": {"filled_shells": {"Mo 4d": {"electrons_per_atom": 5.2, "centre_eV": -3.49, "lower_mark_eV": -7.2, "upper_mark_eV": -0.9}, "Mn 3d": {"electrons_per_atom": 5.7, "centre_eV": -2.51, "lower_mark_eV": -4.9, "upper_mark_eV": -0.7}, "B 2p": {"electrons_per_atom": 2.6, "centre_eV": -4.54, "lower_mark_eV": -7.9, "upper_mark_eV": -2.0}}, "states_at_the_fermi_level_per_eV_per_atom": 0.31, "mean_states_per_eV_per_atom_in_ranges_from_the_fermi_level": {"−1.5 to 0 eV": 0.6, "−0.3 to 0 eV": 0.34, "0 to 0.3 eV": 0.31, "0 to 1.5 eV": 0.48}, "shares_at_the_fermi_level_percent": {"Mn 3d": 46, "Mo 4d": 40, "B 2p": 9, "the rest": 6}, "states_at_the_fermi_level_per_eV_per_atom_of_its_element": {"Mo 4d": 0.42, "Mn 3d": 0.48, "B 2p": 0.067}}, "structure": {"cell": {"a": 3.133, "b": 8.129, "c": 8.062}, "sites": [["Mo", "2a", 0, 0, 0], ["Mo", "4d", 0, 0.1765, 0.3273], ["Mn", "2a", 0, 0, 0.6483], ["Mn", "4e", 0.5, 0.2466, 0.5776], ["B", "2b", 0.5, 0, 0.2143], ["B", "2b", 0.5, 0, 0.4469], ["B", "4e", 0.5, 0.1102, 0.8176]], "relaxed_in": "r²SCAN", "starting_structure": "a calculated one from the Materials Project"}, "ground_state": {"method": "r²SCAN", "program": "our DFT code", "energy_above_hull_meV_per_atom": 25, "magnetic_order": "antiferromagnetic", "kind_of_order_is_decided_in_this_method": false}, "notes_on_the_results": {"notes": ["Within 1.5 eV of the Fermi level the density of states, per eV and atom and averaged over about 0.1 eV, is highest (0.86) at −1.35 eV. Within 1.5 eV of the Fermi level it is lowest (0.30) at +0.15 eV.", "The remaining notes are on the crystal's structure and ground state.", "The magnetic order is undecided, since the lowest states are too close to rank with confidence."]}, "run_times": {"this_property": ["Our DFT code, r²SCAN single point with density of states (20 atoms, 275 k-points, 1,344-point k-mesh for the density of states, spin-polarised): 1.7 min on 16 vCPUs (AMD EPYC)."]}}